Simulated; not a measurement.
{"film": "amorphous In–Ga oxide (In:Ga = 1:2)", "defect": "an oxygen vacancy", "method": "Plane-wave PAW DFT in VASP 6.6.1, with the potentials In_d, Ga_d_GW, Zn, O and H, at 450 eV, in a periodic amorphous cell of about 72 metal atoms, made self-consistent at the one k-point (¼, ¼, ¼). Each run begins with a rough one in PBEsol, which in a charged cell gives a BRMIX warning, as it starts from neutral atoms. Every run is a single point at a structure that r²SCAN relaxed in our DFT code, in a cell that a learned potential had quenched. A defect's structure is a minimum from a search about one site. It needn't be the lowest there, nor its charge the stable one. The cell has one defect for about 100 O, and a uniform background cancels any charge. Its O are matched to the perfect film's by the least movement, which also names any vacant site, and a distance from the defect is from the nearest of that site and its H. r²SCAN and LAK are meta-GGAs, and HSE06 is a screened hybrid. A shift is a core electron's binding energy, as XPS sees it, less its element's mean in the perfect cell. An initial-state shift has no hole, and is that of the depth of r²SCAN's 1s level, for the metals too. A shift with the hole comes from the cost in total energy of taking an electron from one atom's O 1s, In 3d, Ga 2p or Zn 2p shell and out of the cell, while the valence electrons relax, without spin, and the atoms and the other core electrons are held. That cost less the 1s level's depth is set against its mean over eight O, or two atoms of that metal, drawn at random from the perfect cell, and the difference is added to the initial-state shift. A defect's cell is aligned with the perfect one on the levels of the half of the atoms that lie furthest from the defect. The atoms described are any hydroxyl's O, the nearest metal to any H on metal and, where electrons are trapped, the nearby metal or pair of metals whose spheres gain most s electrons in r²SCAN. Beside an H, those must also match the metals that hold the electrons in our DFT code. If that leaves no O or no metal, the most changed one is added, which is that within 4 Å whose 1s level the defect moves most, up or down. In, Ga and Zn count as bonded to O within 2.65, 2.35 and 2.5 Å, and to H within 2.45, 2.2 and 2.25, and H to O within 1.3.", "film's_making": "The film is modelled by 8 cubic, periodic and stoichiometric cells of 180 atoms, with no surface and no hydrogen of their own. A learned potential cooled each from a melt, at 10 K/ps from 1,900 to 700 K, at no pressure. r²SCAN relaxed the cells to zero pressure, though a cube keeps a shear stress of about 1 GPa, and aged them: it put a vacancy (neutral, and +2) or a proton at each O, or a hydride beside each metal atom, relaxed, undid that and relaxed again, and kept any form that was over 0.04 eV lower with no O–O or metal–metal bond. A wider search can still find lower ones. A sputtered or ALD film isn't made so, and its structure may differ.", "known_errors": "An initial-state shift can have the wrong sign beside a defect: in our first 450 or so defects, r²SCAN's hole added 0.4 to 1.0 eV at a hydroxyl, and took 0.3 to 1.0 eV from a metal with trapped electrons, 0.2 ± 0.1 from a hydride's metal and 0.1 ± 0.2 from an O beside a vacancy. Beside a charged defect that was alone, with no free carriers, the shifts would be roughly 0.2 eV higher for each positive charge and lower for each negative one, which can be 100% of them, and that isn't added. The few drawn atoms leave the zero of the shifts with a hole unsure by about 0.04 eV, or 8% of a shift of 0.5 eV. In five defects' cells, a cutoff of 600 eV or four k-points moved r²SCAN's shifts by at most 0.01 eV, or 2% of their mean size. Between gases, such shifts were within about 5% of those of PySCF with all electrons, though each metal had only two or three gases. No larger cell was tried, and no second code has repeated a film.", "lab_check": "Against hydroxyls' measured O 1s shifts in eight crystalline hydroxides and oxyhydroxides, r²SCAN's were 14% (0.16 eV) off on average, mostly too small, which passes our bar of 25%. LAK's and HSE06's were 12% off. In amorphous InGaZnO₄, ZnGa₂O₄ and ZnAl₂O₄, seven separations of O 1s from a metal's line, less the same in that metal's own oxide, were 92% (0.23 eV) off in r²SCAN, which misses that bar, though the sources themselves scatter by 0.1 to 0.3 eV. The shifts of metal–metal bonds in GaSe and InSe had the right sign and were 33% too small, but are too few for a test. No shift at a vacancy or a hydride was checked.", "series": "XPS shifts: oxygen vacancies in amorphous In–Ga oxide (In:Ga = 1:2)", "cell": {"name": "cell 7, site 131", "atoms_with_no_defect": "In24 Ga48 O108", "side_Å": 13.11, "film's_density_g/cm³": 5.82}, "charge": "0", "metals_about_the_vacant_site_in_the_perfect_film": "InGa2", "atoms_within_4_Å_of_the_defect_or_described_below,_by_their_numbers_in_this_cell,_xyz_in_Å": "the vacant site: 0.00 0.00 0.00; Ga 43: 0.85 -0.71 -0.97; In 15: 0.43 0.99 1.08; O 170: -1.57 0.20 1.86; Ga 63: -2.26 -1.01 0.59; O 140: -0.35 -1.92 -1.82; O 107: 1.23 0.44 -2.42; O 164: 2.14 -0.53 1.89; O 166: -1.29 -2.52 0.68; O 133: -1.31 1.51 -2.17; O 111: -1.50 2.52 0.79; O 146: -2.84 -0.62 -1.10; O 127: 2.27 -1.96 -0.82; Ga 38: 0.41 2.08 -2.51; In 3: -1.63 -0.50 -2.89; O 79: 1.72 2.56 1.43; O 118: 0.96 3.27 -1.23; Ga 25: -2.98 1.50 1.56; O 136: 3.65 1.02 -0.36; Ga 60: -0.41 -3.14 2.13; O 100: 0.53 0.76 3.72; Ga 65: 3.74 -0.23 1.06; In 0: -2.48 2.87 -1.15", "atoms": [{"line": "O 1s of atom 100", "is": "the most changed O within 4 Å", "neighbours_(and_how_many_O_each_metal_has)": "Ga at 1.87 Å (4 O), In at 2.06 Å (7 O), In at 2.18 Å (6 O)", "from_the_defect_Å": 3.84, "in_the_perfect_film": "Ga at 1.90 Å (4 O), In at 2.08 Å (7 O), In at 2.25 Å (6 O), In at 2.28 Å (6 O)", "moved_from_there_Å": 0.03, "initial-state_shift_in_r²SCAN_eV": 0.32, "of_which_the_change_from_the_perfect_film_eV": -0.32, "shift_with_the_hole_eV": {"r²SCAN": 0.06, "LAK": 0.06, "HSE06": 0.06}}, {"line": "In 3d of atom 15", "is": "a metal with a share of the trapped electrons", "neighbours": "O at 2.06, 2.28, 2.43 and 2.48 Å; nearest metal Ga at 2.70 Å", "from_the_defect_Å": 1.53, "in_the_perfect_film": "O at 2.03, 2.06, 2.25, 2.27, 2.29 and 2.52 Å; nearest metal Ga at 3.09 Å", "moved_from_there_Å": 0.59, "s_electrons_gained_in_r²SCAN": 0.13, "initial-state_shift_in_r²SCAN_eV": 0.38, "of_which_the_change_from_the_perfect_film_eV": 0.19, "shift_with_the_hole_eV": {"r²SCAN": -0.14, "LAK": -0.13, "HSE06": -0.16}}, {"line": "Ga 2p of atom 43", "is": "a metal with a share of the trapped electrons", "neighbours": "O at 1.89, 1.90 and 1.90 Å; nearest metal In at 2.70 Å", "from_the_defect_Å": 1.47, "in_the_perfect_film": "O at 1.81, 1.83, 1.83 and 1.86 Å; nearest metal Ga at 3.06 Å", "moved_from_there_Å": 0.35, "s_electrons_gained_in_r²SCAN": 0.09, "initial-state_shift_in_r²SCAN_eV": -0.04, "of_which_the_change_from_the_perfect_film_eV": 0.08, "shift_with_the_hole_eV": {"r²SCAN": -0.61, "LAK": -0.64, "HSE06": -0.61}}], "other_atoms_within_4_Å": {"columns": "the atom (and its neighbours), its distance from the defect in Å, its initial-state shift in r²SCAN, and the change in that from the perfect film, in eV", "rows": ["O 170 (In2Ga2) 2.44 0.67 0.28", "Ga 63 (4 O) 2.54 0.72 0.42", "O 140 (In3Ga) 2.67 -0.31 -0.15", "O 107 (InGa2) 2.75 -0.30 -0.23", "O 164 (InGa2) 2.91 -0.12 0.01", "O 166 (InGa2) 2.91 0.80 0.25", "O 133 (In2Ga) 2.95 -0.40 -0.10", "O 111 (In2Ga2) 3.04 -0.25 -0.08", "O 146 (In2Ga) 3.10 0.14 0.08", "O 127 (InGa2) 3.11 0.25 -0.27", "Ga 38 (4 O) 3.29 -0.31 -0.09", "In 3 (6 O) 3.35 -0.19 -0.15", "O 79 (In3) 3.40 -0.75 -0.23", "O 118 (InGa2) 3.63 -0.03 -0.07", "Ga 25 (5 O) 3.68 0.58 0.39", "O 136 (InGa2) 3.80 0.53 -0.03", "Ga 60 (4 O) 3.82 -0.06 0.07", "Ga 65 (4 O) 3.89 0.38 0.00", "In 0 (5 O) 3.97 -0.15 -0.02"]}, "initial-state_shifts_in_r²SCAN_of_the_cell's_107_O": {"mean_change_from_the_perfect_film_of_the_13_within_4_Å_eV": -0.07, "greatest_eV": {"here": 1.11, "at_the_same_sites_in_the_perfect_film": 1.1}, "number_over_+0.8_eV": {"here": 3, "at_the_same_sites_in_the_perfect_film": 2}}, "mean_seconds_for_one_hole_on_16_vCPUs,_with_the_last_two_starting_from_r²SCAN's_orbitals": {"the start in PBEsol": 287, "r²SCAN": 457, "LAK": 589, "HSE06": 2863}, "run_times": ["r²SCAN ground state, with core levels and field gradients, in VASP, 2 runs (179 to 180 atoms): 566 to 574 s each on 16 vCPUs (Intel Xeon).", "single points with a core hole in r²SCAN, then LAK, then HSE06, in VASP, 3 runs (179 atoms): 3,771 to 4,586 s each on 16 vCPUs (AMD EPYC, Intel Xeon).", "LAK ground state, with core levels and field gradients, in VASP (179 atoms): 872 s on 16 vCPUs (AMD EPYC).", "HSE06 ground state, with core levels and field gradients, in VASP (179 atoms): 3,148 s on 16 vCPUs (AMD EPYC)."]}